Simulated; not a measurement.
{"formula": "La2Ni3AuSi4", "space_group": "P-4m2", "property": "relaxed structure and formation energy", "method": {"name": "r²SCAN", "program": "our DFT code", "known_error": "On alloys and other crystals with few anions or none in our tests, it missed measured formation enthalpies by 0.05 eV per atom and volumes by 1.5% on average. Its competing phases and elements may have used any of our builds. Put on one zero, their energies agreed within 0.13 meV per atom in nine of ten, but about one magnetic run in fifty ended in another state."}, "notes": ["A learned potential took the relaxation's first steps, and DFT finished it. No distortion of lower symmetry was looked for, except any that an order of spins or orbitals brings, so the crystal may be unstable against one.", "The values with spin–orbit coupling rest on a further run, with no atom moved. All the others leave it out. In our tests on six compounds, our DFT code and VASP differed by 0.01 eV per atom on average in the coupling's effect on the formation energy.", "The hull is built from a list of measured and predicted phases of these elements, in the same method. Most of those were relaxed by a learned potential and then loosely by DFT, which in a few left the potential's cell as it was.", "In our tests the cohesive energies of 22 transition metals missed by 0.4 eV per atom on average, and a compound carries its elements' errors in proportion.", "The states at the Fermi level are averaged over about 0.1 eV.", "A label such as Ni1 counts that element's sites, in the structure's order.", "The formation energy is relative to double hcp La, ferromagnetic fcc Ni, fcc Au and diamond Si.", "Our list of phases has no other structure of this formula, so none was compared."], "values": {"formation_energy_eV_per_atom": -0.756, "energy_above_hull_meV_per_atom": 24, "cohesive_energy_eV_per_atom": 5.15, "band_gap_eV": 0.0, "states_at_fermi_level_per_eV_per_atom": 0.46, "unenhanced_sommerfeld_coefficient_mJ_per_K2_per_mol_of_atoms": 1.07, "density_g_per_cm3": 7.52, "volume_Å3_per_atom": 16.86, "magnetic_order": "none", "formation_energy_with_spin_orbit_eV_per_atom": -0.766, "band_gap_with_spin_orbit_eV": 0.0, "states_at_fermi_level_with_spin_orbit_per_eV_per_atom": 0.46, "dimensions_of_bonding": 3, "is_polar": false, "nearest_neighbours_Å": {"Ni–Si": 2.36, "Au–Si": 2.49, "La–Si": 3.14}, "neighbours": {"La": "8 Si (4 at 3.14 and 4 at 3.15 Å), 6 Ni (4 at 3.18 and 2 at 3.28 Å) and 2 Au at 3.28 Å", "Ni1": "4 Si at 2.49 Å, 4 Au at 2.93 Å and 4 La at 3.28 Å", "Ni2": "5 Si (4 at 2.36 and 1 at 2.39 Å) and 4 La at 3.18 Å", "Au": "4 Si at 2.49 Å, 4 Ni at 2.93 Å and 4 La at 3.28 Å", "Si1 and Si2": "4 Ni at 2.36 Å, 4 Si at 2.93 Å and 4 La at 3.14 Å", "Si3": "3 Ni (1 at 2.39 and 2 at 2.49 Å), 2 Au at 2.49 Å and 4 La at 3.15 Å"}, "shortest_distances_of_other_pairs_Å": {"Ni–Ni": 3.7}, "lowest_mixture_of_other_formulas": [{"formula": "La2Ni3Si5", "space_group": "Ibam", "share_of_atoms": 0.375, "formation_energy_eV_per_atom": -0.765, "structure_is_by_analogy": true}, {"formula": "LaNi5Si3", "space_group": "Cmcm", "share_of_atoms": 0.338, "formation_energy_eV_per_atom": -0.698, "structure_is_from": "Alexandria"}, {"formula": "LaAuSi", "space_group": "P6_3/mmc", "share_of_atoms": 0.15, "formation_energy_eV_per_atom": -0.94, "structure_is_by_analogy": true}, {"formula": "La3Au4Si4", "space_group": "Immm", "share_of_atoms": 0.138, "formation_energy_eV_per_atom": -0.846, "structure_is_from": "OQMD"}], "energy_above_that_mixture_meV_per_atom": 24}, "structure": {"cell": {"a": 4.141, "c": 9.829}, "sites": [["La", "2g", 0, 0.5, 0.2592], ["Ni", "1a", 0, 0, 0], ["Ni", "2g", 0, 0.5, 0.615], ["Au", "1b", 0.5, 0.5, 0], ["Si", "1c", 0.5, 0.5, 0.5], ["Si", "1d", 0, 0, 0.5], ["Si", "2g", 0, 0.5, 0.8584]], "relaxed_in": "r²SCAN", "before_relaxation": {"source": "a guess, made by putting other elements into a known structure and scaling its cell", "space_group": "P-4m2", "cell": {"a": 4.196, "c": 9.705}, "sites": [["La", "2g", 0, 0.5, 0.2501], ["Ni", "1a", 0, 0, 0], ["Ni", "2g", 0, 0.5, 0.62], ["Au", "1b", 0.5, 0.5, 0], ["Si", "1c", 0.5, 0.5, 0.5], ["Si", "1d", 0, 0, 0.5], ["Si", "2g", 0, 0.5, 0.8702]]}}, "notes_on_the_results": {"notes": ["No lower state came from starting with parallel or opposed spins. The first, coarse run had moments, which died in the relaxation."]}, "run_times": {"relaxation_and_ground_state": ["The learned potential PET-OMat, first guess at the structure, which DFT may not use (10 atoms): 9 s on 4 vCPUs (AMD EPYC).", "Our DFT code, r²SCAN single point, 10 runs: from 11 s (10 atoms, 196 k-points, light settings) to 62 s (20 atoms, 98 k-points, spin-polarised, light settings) on 4 vCPUs (AMD EPYC), summing to 4.4 min.", "Our DFT code, r²SCAN single point (20 atoms, 128 k-points, spin-polarised, light settings): 28 s on 16 vCPUs (AMD EPYC).", "Our DFT code, r²SCAN relaxation, 2 runs (10 atoms, 256 k-points, spin-polarised, 5 steps): 15 to 19 s each on 16 vCPUs (AMD EPYC).", "Our DFT code, r²SCAN single point with band energies (10 atoms, 256 k-points, bands at 144 k-points): 14 s on 16 vCPUs (AMD EPYC).", "Our DFT code, r²SCAN single point with density of states (10 atoms, 147 k-points, 1,176-point k-mesh for the density of states): 15 s on 4 vCPUs (AMD EPYC).", "Our DFT code, r²SCAN+SOC single point with density of states (10 atoms, 147 k-points, 1,176-point k-mesh for the density of states): 31 s on 16 vCPUs (AMD EPYC).", "Together these used 48 vCPU-minutes."]}}